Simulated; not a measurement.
{"series": "Rh(C2H5)(PF3)2* → Rh(C2H4)(PF3)2* + H*, on the clean faces of conductors", "what_changes": "the face", "about": "These values are gathered from the members' own records, and the series may have further members that aren't given here. A pair of members is compared in the methods that have both. The methods disagree on it if two put it in opposite orders, each by more than any stated margin, and it's otherwise too close to tell if one is within that margin. Signs are counted likewise. A percentage is null where the mean size is within the margin. Agreement between methods doesn't show that they're right.", "quantities": [{"quantity": "the reaction's energy, in eV", "methods_and_checks": ["Plane-wave PAW DFT. rev-vdW-DF2 made the structures and vibrations, from starts that learned potentials proposed, and r²SCAN+rVV10, optB88-vdW and RPBE are single points on those structures. optB88-vdW is close kin to rev-vdW-DF2, so their agreement shows little, and RPBE has no dispersion, so it binds large fragments too weakly. A star marks what is adsorbed. Each fragment is alone in its cell on a clean face, where a film that grows is crowded and rough. Energies are electronic, with no zero-point energy unless they say so. Against 9 binding energies of H, O and small molecules on Ru, Rh and Ir, derived from measurements, the mean absolute error was 0.33 eV (29% of the mean size) in rev-vdW-DF2, 0.49 (43%) in r²SCAN+rVV10, 0.33 (29%) in optB88-vdW and 0.29 (25%) in RPBE. In rev-vdW-DF2, all of them were too strong. RPBE's error is mostly that of NH₃ and two alkanes, which it binds too weakly or not at all. In rev-vdW-DF2, 7 differences between them of over 0.2 eV (0.61 on average) were 25% off, and 100% had the right sign. So rev-vdW-DF2 missed our pass mark (0.2 eV and 25%, with differences under 50% off and 85% right in sign). Trends between faces are barely tested. No measured case had a halogen, a precursor or a large ligand, or was on Mo or a compound. In all 26 whole reactions that were checked against tabulated enthalpies (of metal halides, carbonyls and RuO₄), all four methods put the way from the gaseous precursor to the film too far uphill, by a mean 1.6 to 1.9 eV a molecule (47% to 57% of the mean size). Their spread doesn't show this error, and how it's shared among the steps is unknown."], "members": [{"member": "Rh(111)", "rev-vdW-DF2": -0.28, "r²SCAN+rVV10": -0.45, "optB88-vdW": -0.19, "RPBE": 0.06}, {"member": "RhAl(110)", "rev-vdW-DF2": -0.34, "r²SCAN+rVV10": -0.39, "optB88-vdW": -0.28, "RPBE": -0.27}], "agreement": {"margin": 0.05, "all methods but RPBE": {"on_each_member's_sign": {"agree": 2, "disagree": 0}, "on_each_pair's_order": {"agree": 0, "disagree": 1}}, "all methods": {"on_each_member's_sign": {"agree": 1, "disagree": 1}, "on_each_pair's_order": {"agree": 0, "disagree": 1}}, "r²SCAN+rVV10 against rev-vdW-DF2": {"on_each_member's_sign": {"agree": 2, "disagree": 0}, "on_each_pair's_order": {"agree": 0, "disagree": 1}, "mean_difference": -0.11, "mean_absolute_difference_as_percent_of_the_mean_size": 35.5, "mean_absolute_difference_in_changes_between_members_as_percent_of_their_mean_size": 200.0}, "optB88-vdW against rev-vdW-DF2": {"on_each_member's_sign": {"agree": 2, "disagree": 0}, "on_each_pair's_order": {"agree": 1, "disagree": 0}, "mean_difference": 0.075, "mean_absolute_difference_as_percent_of_the_mean_size": 24.2, "mean_absolute_difference_in_changes_between_members_as_percent_of_their_mean_size": 50.0}, "RPBE against rev-vdW-DF2": {"on_each_member's_sign": {"agree": 1, "disagree": 1}, "on_each_pair's_order": {"agree": 1, "disagree": 0}, "mean_difference": 0.205, "mean_absolute_difference_as_percent_of_the_mean_size": 66.1, "mean_absolute_difference_in_changes_between_members_as_percent_of_their_mean_size": 450.0}}}, {"quantity": "the barrier, as the rise from the reactants to the highest of them, the top and the products, in eV", "methods_and_checks": ["Plane-wave PAW DFT. rev-vdW-DF2 made the structures and vibrations, from starts that learned potentials proposed, and r²SCAN+rVV10, optB88-vdW and RPBE are single points on those structures. optB88-vdW is close kin to rev-vdW-DF2, so their agreement shows little, and RPBE has no dispersion, so it binds large fragments too weakly. A star marks what is adsorbed. Each fragment is alone in its cell on a clean face, where a film that grows is crowded and rough. Energies are electronic, with no zero-point energy unless they say so. Against 15 barriers of small molecules on Ru, Rh, Ir and NiAl, derived from measurements (three are those of functionals that match molecular beams, one of them RPBE), the mean absolute error was 0.41 eV (46% of the mean size) in rev-vdW-DF2, 0.50 (55%) in r²SCAN+rVV10, 0.35 (39%) in optB88-vdW and 0.16 (18%) in RPBE. On average rev-vdW-DF2 put the 7 from the gas 0.56 eV (77%) too low, the 5 splittings on the surface 0.29 eV (31%) too low and the 3 recombinations 0.28 eV (22%) too high. In rev-vdW-DF2, 29 differences between them of over 0.2 eV (0.87 on average) were 58% off, and 86% had the right sign. So rev-vdW-DF2 missed our pass mark (0.2 eV and 25%, with differences under 50% off and 85% right in sign). RPBE met it. Trends between faces are barely tested. No measured case had a halogen, a precursor or a large ligand, or was on Mo or a silicide. In all 26 whole reactions that were checked against tabulated enthalpies (of metal halides, carbonyls and RuO₄), all four methods put the way from the gaseous precursor to the film too far uphill, by a mean 1.6 to 1.9 eV a molecule (47% to 57% of the mean size). Their spread doesn't show this error, and how it's shared among the steps is unknown."], "members": [{"member": "Rh(111)", "rev-vdW-DF2": 0.59, "r²SCAN+rVV10": 0.58, "optB88-vdW": 0.68, "RPBE": 0.85}, {"member": "RhAl(110)", "rev-vdW-DF2": 0.75, "r²SCAN+rVV10": 0.77, "optB88-vdW": 0.86, "RPBE": 0.91}], "agreement": {"margin": 0.05, "all methods but RPBE": {"on_each_member's_sign": {"agree": 2, "disagree": 0}, "on_each_pair's_order": {"agree": 1, "disagree": 0}}, "all methods": {"on_each_member's_sign": {"agree": 2, "disagree": 0}, "on_each_pair's_order": {"agree": 1, "disagree": 0}}, "r²SCAN+rVV10 against rev-vdW-DF2": {"on_each_member's_sign": {"agree": 2, "disagree": 0}, "on_each_pair's_order": {"agree": 1, "disagree": 0}, "mean_difference": 0.005, "mean_absolute_difference_as_percent_of_the_mean_size": 2.2, "mean_absolute_difference_in_changes_between_members_as_percent_of_their_mean_size": 18.8}, "optB88-vdW against rev-vdW-DF2": {"on_each_member's_sign": {"agree": 2, "disagree": 0}, "on_each_pair's_order": {"agree": 1, "disagree": 0}, "mean_difference": 0.1, "mean_absolute_difference_as_percent_of_the_mean_size": 14.9, "mean_absolute_difference_in_changes_between_members_as_percent_of_their_mean_size": 12.5}, "RPBE against rev-vdW-DF2": {"on_each_member's_sign": {"agree": 2, "disagree": 0}, "on_each_pair's_order": {"agree": 1, "disagree": 0}, "mean_difference": 0.21, "mean_absolute_difference_as_percent_of_the_mean_size": 31.3, "mean_absolute_difference_in_changes_between_members_as_percent_of_their_mean_size": 62.5}}}]}